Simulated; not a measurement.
{"formula": "DySb", "space_group": "Pm-3m", "property": "relaxed structure and formation energy", "method": {"name": "r²SCAN+rVV10", "program": "our DFT code"}, "notes": ["A learned potential took the relaxation's first steps, and DFT finished it. No distortion of lower symmetry was looked for, except any that an order of spins or orbitals brings, so the crystal may be unstable against one.", "The values with spin–orbit coupling rest on a further run, with no atom moved. All the others leave it out. The coupling's change in the states at the Fermi level is from a coarse mesh of k-points, which in our tests left it up to 0.06 per eV per atom off.", "The hull is built from a list of measured and predicted phases of these elements, in the same method. Most of those were relaxed by a learned potential and then loosely by DFT, which in a few left the potential's cell as it was.", "The states at the Fermi level are averaged over about 0.1 eV.", "Dy is calculated as trivalent, with its 4f electrons held in the core, so their moment and levels are left out. Its PAW file is pslibrary's, regenerated with an added f projector that was set by agreement with VASP.", "Its values with spin–orbit coupling are our DFT code's without it, plus the changes that VASP finds in r²SCAN, since our DFT code can't add it with our PAW files that hold 4f electrons in the core."], "caution": "Some of these results are doubtful; see the notes after them.", "structure": {"cell": {"a": 3.766}, "sites": [["Dy", "1a", 0, 0, 0], ["Sb", "1b", 0.5, 0.5, 0.5]], "relaxed_in": "r²SCAN+rVV10", "before_relaxation": {"source": "a calculated one from the Open Quantum Materials Database", "space_group": "Pm-3m", "cell": {"a": 3.793}, "sites": [["Dy", "1a", 0, 0, 0], ["Sb", "1b", 0.5, 0.5, 0.5]]}}, "values": {"formation_energy_eV_per_atom": -0.957, "energy_above_hull_meV_per_atom": 428, "band_gap_eV": 0.0, "states_at_fermi_level_per_eV_per_atom": 0.48, "unenhanced_sommerfeld_coefficient_mJ_per_K2_per_mol_of_atoms": 1.14, "density_g_per_cm3": 8.84, "volume_Å3_per_atom": 26.71, "magnetic_order_without_4f_moments": "none", "formation_energy_with_spin_orbit_eV_per_atom": -0.959, "band_gap_with_spin_orbit_eV": 0.0, "states_at_fermi_level_with_spin_orbit_per_eV_per_atom": 0.41, "dimensions_of_bonding": 3, "is_polar": false, "nearest_neighbours_Å": {"Dy–Sb": 3.26}, "neighbours": {"Dy": "8 Sb at 3.26 Å and 6 Dy at 3.77 Å", "Sb": "8 Dy at 3.26 Å [cube]"}, "shortest_distances_of_other_pairs_Å": {"Sb–Sb": 3.77}, "lowest_mixture_of_other_formulas": [{"formula": "Dy4Sb3", "space_group": "I-43d", "share_of_atoms": 0.7, "formation_energy_eV_per_atom": -1.19, "structure_is_from": "the Materials Project"}, {"formula": "DySb2", "space_group": "Cmce", "share_of_atoms": 0.3, "formation_energy_eV_per_atom": -0.887, "structure_is_by_analogy": true}], "energy_above_that_mixture_meV_per_atom": 142}, "measured": ["Measured on DySb (Fm-3m): volume 29.12 Å³/atom (diffraction)."], "notes_on_the_results": {"notes": ["In a separate calculation of its elastic constants at 0 K, a strain lowered the structure's energy, so it came out mechanically unstable. These values are for it undistorted.", "The formation energy is relative to hcp Dy (with weak ferromagnetic 5d moments in r²SCAN+rVV10; another order or stacking of that metal may lie slightly lower) and rhombohedral Sb.", "The crystal lies 428 meV per atom above another structure of this formula, a measured one (COD 9008625) in space group Fm-3m. That structure has a formation energy of −1.385 eV per atom and 29.2 Å³ per atom, and is listed with 2 atoms in its primitive cell. On its own mesh of k-points, that structure's gap is zero in r²SCAN+rVV10.", "Formation energies here have false steps from one lanthanide to the next. The energy above the hull mostly cancels these steps. These calculations overstate the lanthanides' contraction.", "No lower state came from starting with parallel or opposed spins.", "In r²SCAN+rVV10 the crystal came out without moments, but a metal with much Dy can have a lower state with weak 5d moments, as the element has. Its formation energy, and any height above the hull, would then be slightly too high."], "on_the_method": {"known_error": "On compounds with a large volume per atom in our tests, it missed measured formation enthalpies by 0.06 eV per atom and volumes by 1.7% on average. Its competing phases and elements may have used any of our builds. Put on one zero, their energies agreed within 0.13 meV per atom in nine of ten, but about one magnetic run in fifty ended in another state."}}, "run_times": {"relaxation_and_ground_state": ["The learned potential PET-OMat, first guess at the structure, which DFT may not use (2 atoms): 12 s on 4 vCPUs (AMD EPYC).", "Our DFT code, r²SCAN+rVV10 single point, 9 runs: from 4 s (2 atoms, 11×11×11 k-mesh, light settings) to 10 s (2 atoms, 11×11×11 k-mesh, spin-polarised, light settings) on 4 vCPUs (Intel Xeon), summing to 55 s.", "Our DFT code, r²SCAN+rVV10 relaxation, 2 runs (2 atoms, 4 steps): 9 s (13×13×13 k-mesh) and 12 s (4,000 k-points) on 4 vCPUs (Intel Xeon).", "Our DFT code, r²SCAN+rVV10 single point with band energies (2 atoms, 864 k-points, bands at 146 k-points): 9 s on 4 vCPUs (Intel Xeon)."]}}